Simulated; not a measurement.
{"formula": "NiTi3S6", "space_group": "R-3", "property": "surface energy and work function", "of": {"face": "(0 0 0 1)", "terminations": ["Ni, with 3 S at 1.41 Å beneath it as cut", "3 S, with Ti at 1.35 Å beneath it as cut"]}, "method": {"name": "r²SCAN on a slab", "program": "dft", "known_error": "In our r²SCAN tests on four faces of Fe and Ni, work functions were 0.25 to 1.0 eV too low, and Fe's mean surface energy matched measurement; other magnets' are untested."}, "notes": ["The slab was started in the crystal's magnetic order, and no other was tried at the face.", "The surface stress is rough: in our test on one face of a metal, it went from 0.8 to 1.9 N/m with the mesh and the thickness.", "The moments are sizes, for each element's outermost atoms, however deep those lie. Each is within a sphere whose radius is about 0.4 of its atom's shortest bond, so a change in that bond at the face changes the value by that alone.", "The cut breaks 9.9 Ni–S (2.40 Å) and 3.3 Ni–Ti (2.93 Å) bonds per nm², for the two new faces together.", "The slab's two sides differ, so its energy and stress are their means, and any pair of numbers is in the order of the terminations.", "The slab is bare and stoichiometric. A learned potential (PET-OMat) chose its cut and starting positions, from which r²SCAN relaxed it, with its middle held. A reconstruction may have been missed, and no other thickness was tried.", "The remaining notes are on the crystal's structure and ground state.", "Without a U, r²SCAN can turn an insulating sulfide or selenide with moments into a metal, as r²SCAN did GaV₄S₈ in our tests, though most such metals had no gap in HSE06 either.", "r²SCAN can give a metal moments that are too large, or that the real one lacks, and can choose the wrong order."], "values": {"mean_surface_energy_J_per_m2": 0.41, "work_function_eV": [4.34, 5.7], "mean_tensile_surface_stress_averaged_over_directions_N_per_m": -0.6, "outer_atoms_move_out_from_slab_middle_A": [{"Ni": -0.6}, {"S": -0.02}], "moment_within_spheres_of_topmost_atoms_μB": [{"Ni": 0.09, "Ti": 0.11}, {"Ni": 0.96, "Ti": 0.08}], "their_moment_within_spheres_in_the_crystal_μB": [{"Ni": 0.94, "Ti": 0.2}, {"Ni": 0.94, "Ti": 0.2}]}, "structure": {"cell": {"a": 5.902, "c": 17.081}, "sites": [["Ni", "3a", 0, 0, 0], ["Ti", "3b", 0, 0, 0.5], ["Ti", "6c", 0, 0, 0.1715], ["S", "18f", 0.003, 0.3295, 0.0826]], "relaxed_in": "r²SCAN", "starting_structure": "a measured one from the Crystallography Open Database", "slab": {"atoms": 20, "thickness_A": 11.4, "surface_cell": {"a": 5.9, "b": 5.9, "gamma": 120.0}}}, "ground_state": {"method": "r²SCAN", "program": "dft", "energy_above_hull_meV_per_atom": 0, "magnetic_order": "ferrimagnetic"}, "notes_on_the_results": {"notes": ["Another cut of this face gives 0.39 J/m²."]}, "run_times": {"this_property": ["The learned potential PET-OMat, first guess at the structure, which DFT may not use (10 atoms): 10 s on 4 vCPUs (AMD EPYC).", "The learned potential PET-OMat, screening and relaxations of candidate slabs, 3 runs (at most 96 atoms): from 46 s (1 face) to 3.5 min (13 faces) on 16 vCPUs (AMD EPYC), summing to 5.5 min.", "r²SCAN relaxation in a fixed cell, 4 runs (spin-polarised, cell with vacuum, 5 steps): from 31 s (20 atoms, 49 k-points) to 3.9 min (70 atoms, 21 k-points) on 16 vCPUs (AMD EPYC), summing to 8.6 min.", "r²SCAN single point, 8 runs (spin-polarised): from 56 s (20 atoms, 100 k-points, cell with vacuum) to 5.1 min (70 atoms, 40 k-points, cell with vacuum) on 16 vCPUs (AMD EPYC), summing to 19 min.", "Together these used 8.7 vCPU-hours.", "These runs were for 4 cuts of its faces together."]}}